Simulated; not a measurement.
{"formula": "YAgSb2", "space_group": "P4/nmm", "property": "Bader charges", "method": {"name": "r²SCAN, with Bader's analysis of the density", "program": "our DFT code", "known_error": "In our tests on over 100 crystals, our DFT code's and VASP's mean charges of an element differed by 0.01 e in the median, and by about 0.3 e at most, in perchlorates, where our DFT code's match a calculation with all the electrons."}, "notes": ["Sites are numbered by element in the order of the structure's list, and are given only where an element's atoms differ by 0.05 e or more.", "A Bader charge is not an oxidation state: in a salt it's usually smaller, and in an alloy it also counts how the atoms share the space.", "Our own script averages the atoms' charges, and gives any maximum of the density on a bond between two like atoms of a non-metal or metalloid to those atoms.", "Electrons between the atoms, as in an electride, count as an atom's unless the density has a maximum there.", "The values leave out spin–orbit coupling."], "structure": {"origin_choice": 2, "cell": {"a": 4.289, "c": 10.706}, "sites": [["Y", "2c", 0.25, 0.25, 0.2676], ["Ag", "2a", 0.75, 0.25, 0], ["Sb", "2b", 0.75, 0.25, 0.5], ["Sb", "2c", 0.25, 0.25, 0.8197]], "relaxed_in": "r²SCAN", "starting_structure": "a calculated one from the Materials Project"}, "values": {"mean_charges_e": {"Y": 1.69, "Ag": -0.14, "Sb": -0.77}, "charges_of_unlike_sites_e": {"Sb1": -0.61, "Sb2": -0.94}, "mean_basin_volumes_Å3": {"Y": 16.7, "Ag": 20.3, "Sb": 30.7}}, "ground_state": {"method": "r²SCAN", "program": "our DFT code", "energy_above_hull_meV_per_atom": 0, "magnetic_order": "none"}, "run_times": {"this_property": ["Our DFT code, r²SCAN single point with Bader charges (8 atoms, 432 k-points): 15 s on 4 vCPUs (AMD EPYC)."]}}